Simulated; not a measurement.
{"formula": "FeAl", "space_group": "P2_1/m", "property": "electric field gradients and quadrupole couplings", "method": {"name": "r²SCAN", "program": "dft", "known_error": "In our tests on 74 crystals, none a known magnet or with a U, 83 quadrupole couplings lay typically 10% from the measured ones, but small ones can be far off, and in four salts with nearly degenerate d orbitals Fe's Mössbauer splittings were mostly 1.6 to 3 times too large."}, "notes": ["The gradients are for atoms at rest. Vzz is the tensor's principal value of largest size. A coupling is the size of eQVzz/h, for the isotope's tabulated quadrupole moment Q (Stone, IAEA, INDC(NDS)-0833, 2021). A site's number counts its element's sites in the structure's order.", "The gradients are those of the magnetic state, whose order, uneven filling of the orbitals or slight distortion can give a site a gradient or an asymmetry that the structure's symmetry forbids. Where it makes a site's atoms differ, the largest is given. An NQR line leaves out the hyperfine field of that order, which would split it.", "The remaining notes are on the crystal's structure and ground state.", "r²SCAN puts the magnetic metals Cr, Fe and Co too low in energy beside many of their compounds, so one that has been made can seem unstable, most of all where that element is among its competing phases.", "r²SCAN can give a metal moments that are too large, or that the real one lacks, and can choose the wrong order."], "caution": "Some of these results are doubtful; see the notes after them.", "structure": {"cell": {"a": 4.837, "b": 4.186, "c": 5.065, "beta": 97.42}, "sites": [["Fe", "2e", 0.0867, 0.25, 0.4138], ["Fe", "2e", 0.6212, 0.25, 0.1645], ["Al", "2e", 0.1365, 0.25, 0.9191], ["Al", "2e", 0.6048, 0.25, 0.6593]], "relaxed_in": "r²SCAN", "starting_structure": "a calculated one from the Alexandria database"}, "values": {"sites": {"Fe1": {"Vzz_1e21_V_per_m2": 1.7, "asymmetry": 0.43}, "Fe2": {"Vzz_1e21_V_per_m2": 4.01, "asymmetry": 0.04}, "Al1": {"Vzz_1e21_V_per_m2": 0.8, "asymmetry": 0.14, "Vzz_axis": "along a", "isotope": "27Al", "quadrupole_coupling_size_MHz": 2.85, "highest_NQR_line_MHz": 0.852}, "Al2": {"Vzz_1e21_V_per_m2": 1.16, "asymmetry": 0.68, "Vzz_axis": "along its bonds to Al and Fe", "isotope": "27Al", "quadrupole_coupling_size_MHz": 4.12, "highest_NQR_line_MHz": 1.15}}}, "ground_state": {"method": "r²SCAN", "program": "dft", "energy_above_hull_meV_per_atom": 24, "magnetic_order": "antiferromagnetic"}, "notes_on_the_results": {"notes": ["By Löwdin's projections, Al1's p orbital along the axis of Vzz holds 0.79 electrons, and the two across it 0.86 each on average; Al2's p orbital along the axis of Vzz holds 0.80 electrons, and the two across it 0.86 each on average. These counts move charge from anions to cations, so they compare only between sites with like neighbours, and to about 0.03 electron. In our tests an imbalance of under 0.2 electron followed the gradient poorly.", "At Fe1 and Fe2, a coarser mesh of k-points may change the gradient by up to a quarter, or by 0.04 × 10²¹ V/m² where it is small.", "The remaining notes are on the crystal's structure and ground state.", "The crystal's relaxation began in space group P2_13 with 8 atoms in the primitive cell, and didn't keep that symmetry.", "Another structure of this formula, one built by analogy with a form of FeGa, in space group R-3m, lies 13 meV per atom below the crystal.", "Against the structure on which the magnetic orders were first compared, the lowest one's relaxation strains the crystal by up to 11.9% and shifts atoms by up to 0.59 Å."]}, "run_times": {"this_property": ["r²SCAN single point with electric field gradients, 2 runs (16 atoms, spin-polarised): 45 s (420 k-points) and 56 s (924 k-points) on 16 vCPUs.", "r²SCAN single point (16 atoms, 420 k-points, spin-polarised): 36 s on 16 vCPUs (AMD EPYC).", "Together these used 37 vCPU-minutes."]}}